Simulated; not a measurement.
{"formula": "CaZnAs2", "space_group": "P4/nmm", "property": "plasma frequency and Fermi velocity", "method": {"name": "r²SCAN", "program": "The DFT code and BoltzTraP2 26.3.1", "known_error": "In our tests on 28 metals, its plasma frequencies missed the measured ones by 13% in the median and were mostly too high, most of all in the magnets Fe and FeSn, at 1.7 and 2.6 times the measured."}, "notes": ["The sums over the Fermi surface are at 300 K, without spin–orbit coupling. The plasma frequency is Drude's, unscreened. All electrons are taken to have one mean free path λ, which isn't calculated. Correlations that make electrons heavier are left out."], "caution": "Some of these results are doubtful; see the notes after them.", "structure": {"origin_choice": 2, "cell": {"a": 3.963, "c": 10.642}, "sites": [["Ca", "2c", 0.25, 0.25, 0.281], ["Zn", "2a", 0.75, 0.25, 0], ["As", "2b", 0.75, 0.25, 0.5], ["As", "2c", 0.25, 0.25, 0.8492]], "relaxed_in": "r²SCAN", "starting_structure": "a calculated one from the Alexandria database"}, "values": {"plasma_frequency_eV": 4.74, "rms_fermi_velocity_1e5_m_per_s": 9.29, "resistivity_times_mean_free_path_1e-16_ohm_m2": 29.4, "lowest_plasma_frequency_eV": 0.61, "highest_plasma_frequency_eV": 5.79, "resistivity_times_mean_free_path_along_best_axis_1e-16_ohm_m2": 20.4, "resistivity_times_mean_free_path_along_worst_axis_1e-16_ohm_m2": 247}, "ground_state": {"method": "r²SCAN", "program": "dft", "energy_above_hull_meV_per_atom": 61, "magnetic_order": "none"}, "notes_on_the_results": {"notes": ["The plasma frequency is 5.79 eV in the ab plane and 0.61 along c, with a root mean square of 4.74. On their own k-mesh, these sums have 0.21 states per eV and atom at the Fermi level.", "The resistivity times λ is 20.4 × 10⁻¹⁶ Ω m² in the ab plane and 247 along c, with a harmonic mean of 29.4.", "These figures aren't quite converged: between the two densest k-meshes that were used, the lowest, the middle and the highest plasma frequency differ by 0.02, 0.30 and 0.30 eV, and their root mean square by 5%.", "A check of the slopes at some points suggests that the interpolation makes the plasma frequency about 6% too low."]}, "run_times": {"this_property": ["r²SCAN single point with band energies, 2 runs (8 atoms, 256 k-points): 14 s (bands at 56 k-points) and 17 s (bands at 140 k-points) on 4 vCPUs (AMD EPYC).", "r²SCAN single point with band energies, 17 runs (8 atoms, 256 k-points): from 8 s (bands at 315 k-points) to 43 s (bands at 2,677 k-points) on 16 vCPUs, summing to 5.8 min.", "BoltzTraP2, band interpolation and Boltzmann transport, 5 runs (8 atoms): from 5 s (3 bands, 56 irreducible k-points) to 27 s (4 bands, 1,956 irreducible k-points) on 4 vCPUs (Intel Xeon), summing to 57 s.", "BoltzTraP2, band interpolation and Boltzmann transport, 2 runs (8 atoms, 4 bands): 3.8 min (5,355 irreducible k-points) and 21 min (14,712 irreducible k-points) on 32 vCPUs.", "Together these used 15 vCPU-hours."]}}